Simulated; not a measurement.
{"formula": "TbPO4", "space_group": "P2_1/c", "property": "electric field gradients and quadrupole couplings", "method": {"name": "r²SCAN", "program": "our DFT code", "known_error": "In our tests on 74 crystals, 83 quadrupole couplings of various elements lay typically 10% from the measured ones, and within 25% four times in five, though small ones can be far off."}, "notes": ["The gradients are for atoms at rest. Vzz is the tensor's principal value of largest size. A coupling is the size of eQVzz/h, for the isotope's tabulated quadrupole moment Q (Stone, IAEA, INDC(NDS)-0833, 2021). A site's number counts its element's sites in the structure's order.", "Any hyperfine field from the 4f moments of Tb is left out.", "The remaining notes are on the crystal's structure and ground state.", "A real form can lie above another if it is made at high pressure or temperature. DFT can also misrank two forms, as r²SCAN puts rutile above anatase, and hcp Co above bcc.", "Tb is calculated as trivalent, with its 4f electrons held in the core, so their moment and levels are left out. Its PAW file is pslibrary's, regenerated with an added f projector that was set by agreement with VASP.", "Tb's filled 4f level can really lie above the anions' bands, and narrow the gap greatly.", "The gap in r²SCAN is usually too narrow, unless a real 4f level lies inside it."], "structure": {"cell": {"a": 6.286, "b": 6.796, "c": 7.929, "beta": 126.08}, "sites": [["Tb", "4e", 0.1871, 0.1533, 0.282], ["P", "4e", 0.3111, 0.6607, 0.1982], ["O", "4e", 0.1196, 0.6626, 0.6154], ["O", "4e", 0.1826, 0.5016, 0.2487], ["O", "4e", 0.344, 0.6001, 0.0279], ["O", "4e", 0.4056, 0.2092, 0.1188]], "relaxed_in": "r²SCAN", "starting_structure": "a calculated one from the Materials Project"}, "values": {"sites": {"Tb": {"Vzz_1e21_V_per_m2": null}, "P": {"Vzz_1e21_V_per_m2": -1.07, "asymmetry": 0.43}, "O1": {"Vzz_1e21_V_per_m2": 7.53, "asymmetry": 0.26, "Vzz_axis": "towards a neighbouring P", "isotope": "17O", "quadrupole_coupling_size_MHz": 4.66, "highest_NQR_line_MHz": 1.38}, "O2": {"Vzz_1e21_V_per_m2": 8.34, "asymmetry": 0.35, "Vzz_axis": "towards a neighbouring P", "isotope": "17O", "quadrupole_coupling_size_MHz": 5.16, "highest_NQR_line_MHz": 1.51}, "O3": {"Vzz_1e21_V_per_m2": 7.69, "asymmetry": 0.27, "Vzz_axis": "towards a neighbouring P", "isotope": "17O", "quadrupole_coupling_size_MHz": 4.76, "highest_NQR_line_MHz": 1.41}, "O4": {"Vzz_1e21_V_per_m2": 8.31, "asymmetry": 0.33, "Vzz_axis": "towards a neighbouring P", "isotope": "17O", "quadrupole_coupling_size_MHz": 5.14, "highest_NQR_line_MHz": 1.51}}}, "ground_state": {"method": "r²SCAN", "program": "our DFT code", "energy_above_hull_meV_per_atom": 29, "magnetic_order_without_4f_moments": "none"}, "notes_on_the_results": {"notes": ["In 10²¹ V/m², Vzz comes out as +12.5 (asymmetry 0.51) at Tb. That isn't given as a value, since the 4f electrons are frozen as a round shell, which leaves out their own gradient.", "By Löwdin's projections, O2's p orbital along the axis of Vzz holds 1.55 electrons, and the two across it 1.76 each on average; O3's p orbital along the axis of Vzz holds 1.56 electrons, and the two across it 1.76 each on average; O4's p orbital along the axis of Vzz holds 1.55 electrons, and the two across it 1.76 each on average. These counts move charge from anions to cations, so they compare only between sites with like neighbours, and to about 0.03 electron. In our tests such counts followed large changes of a gradient, but not always those of about 10%.", "The remaining notes are on the crystal's structure and ground state.", "The crystal lies 29 meV per atom above another structure of this formula, a measured one (COD 9001655) in space group I4_1/amd."]}, "run_times": {"this_property": ["Our DFT code, r²SCAN single point with electric field gradients (24 atoms, 144 k-points): 10 s on 16 vCPUs (AMD EPYC).", "Our DFT code, r²SCAN single point (24 atoms, 144 k-points): 15 s on 16 vCPUs (AMD EPYC).", "Together these used 6.7 vCPU-minutes."]}}